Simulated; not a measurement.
{"formula": "TiAl3", "space_group": "Pm-3m", "property": "dilute substitutional solute", "of": {"solute": "Fe"}, "method": {"name": "r²SCAN supercell, relaxed in a fixed cell and corrected for its strain", "program": "dft", "known_error": "In pure non-magnetic metals, plain r²SCAN missed 22 measured heats of solution by 0.13 eV on average and up to 0.5, 32 changes of volume by 0.6 Å³ and up to 3.8, with transition metals' the worst, and 18 bindings with a vacancy by 0.07 eV and up to 0.2, and all three heats at saturation were 0.3 to 0.7 eV too high; no compound was checked."}, "notes": ["One atom of Fe took the place of one of Al or Ti in a supercell of 48 atoms that repeats every 9.7 Å, and the atoms were relaxed in the fixed cell. Each of two unlike sites was calculated."], "caution": "The crystal's structure or ground state is in some doubt; see the notes after the results.", "values": {"replaces": "Al", "heat_of_solution_from_its_element_eV": -0.65, "chemical_potential_of_the_replaced_atom_for_that_heat_from_its_element_eV": -0.22, "heat_of_solution_at_saturation_eV": -0.31, "change_of_volume_Å3_per_solute_atom": -5.0, "solute_moment_μB": 2.5}, "structure": {"cell": {"a": 3.956}, "sites": [["Ti", "1a", 0, 0, 0], ["Al", "3c", 0, 0.5, 0.5]], "relaxed_in": "r²SCAN", "starting_structure": "a calculated one from the Materials Cloud three-dimensional crystals database, as copied in the data set Massive Atomic Diversity"}, "ground_state": {"method": "r²SCAN", "program": "dft", "energy_above_hull_meV_per_atom": 33, "magnetic_order": "none"}, "notes_on_the_results": {"notes": ["Its heat of solution on Al is −0.65 eV, counted from ferromagnetic bcc Fe (space group Im-3m), so dissolving it gives off heat. That is for the growth of the host that favours the solute most, with a chemical potential, counted from the element at 0 K, of −0.22 eV for Al, in equilibrium with solid Ti₃Al₇ from Alexandria. The heat would be −0.11 eV on Ti, in the growth that favours each. So those differences needn't be site preferences. The Fe prefers the site of Al to that of Ti by 1.20 eV where the host is grown poorest in Al, and the site of Al to that of Ti by 0.32 eV where it is poorest in Ti. At saturation the heat on Al is −0.31 eV, with chemical potentials, counted from the elements at 0 K, of −0.34 eV for Fe and −0.22 eV for Al, in equilibrium with solid TiAl₂ from the Materials Project and solid TiFe₄Al₈ (structure by analogy). That heat depends on how stable solid TiFe₄Al₈ really is, for which only a predicted structure was used. With little or no cost even then, it may dissolve far beyond the dilute limit, or form a compound that isn't listed. r²SCAN puts the magnetic metal Fe too low in energy beside many of its compounds, so a heat that is counted from it may be some tenths of an eV too high, above all where the solute loses its moment.", "With the Fe on Al, relaxing moves the nearest atoms: 4 Ti by 0.04 Å outwards; 8 Al by 0.09 Å inwards. The Fe stays on the site, and as nearest neighbours has 8 Al at 2.71 Å and 4 Ti at 2.84 Å. By the cell's stress and the host's bulk modulus, each atom of Fe would shrink the crystal by 5.0 Å³, or 32% of a mean atom's volume. The Fe has a moment of 2.45 μB. A real solute's may fluctuate or be screened, which this calculation can't show, and its size and heat depend on it. The cell has a net moment of 1.56 μB, along the solute's. The host's largest moments, up to 0.15 μB, are on 1 Ti at 4.8 Å from the solute's site.", "On Ti the Fe would change the volume by −3.9 Å³, has a moment of 2.62 μB, and has 12 Al at 2.76 Å.", "No site between the atoms was calculated. Each cell was relaxed again after the Fe had been pushed 0.3 Å off its place, so that no symmetry could hold it. That gained no more than 0.02 eV. A lower form may still have been missed. Zero-point motion and the entropy of vibrations are left out.", "The remaining notes are on the crystal's structure and ground state.", "The crystal lies 33 meV per atom above another structure of this formula, in space group I4/mmm."]}, "run_times": {"this_property": ["Choice of a supercell: 3 s on 16 vCPUs (Intel Xeon).", "r²SCAN single point, 3 runs (4 atoms, 2,592 k-points): 10 to 18 s each on 4 vCPUs, summing to 45 s.", "r²SCAN single point, 4 runs (48 atoms, spin-polarised): from 23 s (3×3×3 k-mesh) to 3.6 min (6×6×6 k-mesh) on 16 vCPUs (AMD EPYC), summing to 7.0 min.", "r²SCAN relaxation in a fixed cell, 8 runs (48 atoms, 3×3×3 k-mesh): from 17 s (4 steps) to 96 s (spin-polarised, 5 steps) on 16 vCPUs (AMD EPYC), summing to 6.3 min.", "Together these used 3.6 vCPU-hours.", "Its runs, timed or not, include those on the perfect crystal, but not any shared ones behind its elements' energies and its competing phases."]}}